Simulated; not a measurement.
{"formula": "La2Mg3In4", "space_group": "Cmce", "property": "optical response and colour of a metal", "method": {"name": "r²SCAN", "program": "dft", "known_error": "In our tests on 21 metals, its reflectance near 633 nm missed the measured one by 4 percentage points in the median, but by 19 to 28 in copper, TiN and AuAl₂, and in an earlier test by 38 in VN."}, "notes": ["The spectrum is that of independent particles, without local fields or spin–orbit coupling. The free electrons' damping isn't calculated, but taken as 0.1 eV. The transitions between bands are smeared by 0.1 eV, and their lifetimes, which would smooth peaks and dips, are left out.", "A reflectance is a flat surface's at normal incidence, and the colour is that of its mirror reflection in daylight. They and ε are means over polarisations. The film is free-standing and has that mean ε, and the sunlight is AM1.5G. The sphere is far smaller than the wavelength, and a value for a range is a mean over photon energy.", "r²SCAN misplaces the f levels of La, so the transitions from or to them are unreliable.", "The lowest plasmon is taken as the first energy at which ε₁ rises through zero with an ε₂ under 2, or under 5 if that zero is sharp. The strongest peak of energy loss can lie far higher. Over 8 eV ε₁ often grazes zero, so the plasmon can be many eV wide, and another zero could have counted. Its energy hasn't been tested against measurement."], "structure": {"cell": {"a": 6.528, "b": 17.214, "c": 8.488}, "sites": [["La", "8f", 0, 0.1028, 0.4015], ["Mg", "4a", 0, 0, 0], ["Mg", "8e", 0.25, 0.2662, 0.25], ["In", "8e", 0.25, 0.4371, 0.25], ["In", "8f", 0, 0.1727, 0.0171]], "relaxed_in": "r²SCAN", "starting_structure": "a calculated one from the Alexandria database"}, "values": {"unscreened_plasma_energy_of_free_electrons_eV": 2.85, "least_unscreened_plasma_energy_over_polarisations_eV": 2.49, "polarisation_of_plasmon_and_onset": "along c", "lowest_plasmon_eV": 11.48, "interband_onset_eV": null, "reflectance_percent": {"450 nm": 58, "550 nm": 62, "633 nm": 64, "650 nm": 64}, "permittivity_at_633_nm": {"ε1": -8.5, "ε2": 22}, "interband_ε2": {"0.5 eV": 70, "0.75 eV": 49, "1 eV": 45, "1.25 eV": 38, "1.5 eV": 31, "2 eV": 21, "3 eV": 12, "5 eV": 5.3}, "plasmonic_quality_−ε1/ε2_at_633_nm": 0.38, "colour_CIELAB": {"L*": 83, "a*": 0, "b*": 4, "C*": 4}, "sunlight_absorbed_by_an_opaque_piece_percent": 37, "daylight_through_a_10_nm_film_percent": 22, "width_of_hyperbolic_range_eV": 0.0, "absorption_of_a_small_sphere_in_water_um2_per_um3": {"400 to 700 nm": 17, "700 to 1350 nm": 4.1}, "mean_interband_ε2_from_800_to_2500_nm": 45}, "ground_state": {"method": "r²SCAN", "program": "dft", "energy_above_hull_meV_per_atom": 56, "magnetic_order": "none"}, "notes_on_the_results": {"notes": ["The free electrons' plasma energy is 2.85 eV (2.9 along a, 2.5 along b and 3.1 along c). The plasmon is given for light polarised along c, where the crystal conducts best. That polarisation's ε₁ first rises through zero at 0.75 eV, but with an ε₂ of 49 that is too damped to count as a plasmon. The lowest zero that is sharp, or has little loss, is the plasmon at 11.48 eV.", "For light polarised along c, the ε₂ of the transitions between bands is already over 1 at 0.3 eV, the lowest energy that is looked at, so no onset is given. A clear window, in which it stays under 1 just above the plasmon, is looked for only where the plasmon lies under 5 eV.", "At 633 nm, depending on the polarisation, it reflects 63% along a, 62% along b and 66% along c, a contrast of 3 points by the unrounded values.", "The absorption of a small sphere of it in water has no strong, clear peak between 0.5 and 5 eV, but rises to 96 μm² per μm³ by 5 eV. The sphere's plasmon needs ε₁ near −3.5 and a small ε₂.", "From 0.89 eV to 1.57 eV, ε₁ is negative for one polarisation and positive for another, and that is the widest of several such stretches. But to count as hyperbolic it has to be larger in size than ε₂ in both, and no such range is 0.05 eV wide. Within that stretch it comes nearest at 1.07 eV, where ε is −8.5 + 51i along a, 4.8 + 36i along b and −2.2 + 46i along c."]}, "run_times": {"this_property": ["r²SCAN single point with independent-particle optics (18 atoms, 144 k-points, 285 bands, k·p interpolation between the k-points): 66 s on 16 vCPUs (AMD EPYC)."]}}